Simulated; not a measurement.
{"formula": "PrPm3Sm2N6", "space_group": "C2/m", "property": "relaxed structure and formation energy", "method": {"name": "r²SCAN", "program": "our DFT code", "known_error": "On compounds of trivalent lanthanides with 4f in the core in our tests, it missed measured volumes by 1.5% and five formation enthalpies by 0.1 eV per atom on average. Its competing phases and elements may have used any of our builds. Put on one zero, their energies agreed within 0.13 meV per atom in nine of ten, but about one magnetic run in fifty ended in another state."}, "notes": ["A learned potential took the relaxation's first steps, and DFT finished it. No distortion of lower symmetry was looked for, except any that an order of spins or orbitals brings, so the crystal may be unstable against one.", "The hull is built from a list of measured and predicted phases of these elements, in the same method. Most of those were relaxed by a learned potential and then loosely by DFT, which in a few left the potential's cell as it was.", "The density takes Pm's mass number as 145.", "A label such as Pm1 counts that element's sites, in the structure's order.", "Our list of phases has no other structure of this formula, so none was compared.", "Pr, Pm and Sm are calculated as trivalent, with their 4f electrons held in the core, so those moments and levels are left out. Their PAW files are pslibrary's, regenerated with an added f projector that was set by agreement with VASP.", "Holding 4f in the core leaves false steps in formation energy from one lanthanide to the next. The energy above the hull mostly cancels these steps. A frozen 4f shell overstates the lanthanides' contraction. In our r²SCAN tests against measured cells, insulators' volumes were typically 2% too large with Pr or Nd and 1 to 2% too small with Dy to Tm, against 0.5% too large with Y, La or Lu. Sm's empty 4f level may really lie below the conduction band, and narrow the gap.", "Promethium has no stable isotope, so this crystal is radioactive."], "caution": "Some of these results are doubtful; see the notes after them.", "values": {"formation_energy_eV_per_atom": -1.663, "energy_above_hull_meV_per_atom": 5, "band_gap_eV": 0.15, "gap_is_direct": false, "least_direct_gap_eV": 0.28, "density_g_per_cm3": 7.99, "volume_Å3_per_atom": 16.63, "magnetic_order_without_4f_moments": "none", "dimensions_of_bonding": 3, "is_polar": false, "nearest_neighbours_Å": {"Pm–N": 2.52, "Sm–N": 2.54, "Pr–N": 2.58}, "neighbours": {"Pr": "6 N at 2.58 Å, 6 Sm at 3.61 Å and 6 Pm at 3.61 Å [PrN₆ octahedron]", "Pm1": "6 N (2 at 2.53 and 4 at 2.56 Å), 6 Pm (2 at 3.60 and 4 at 3.61 Å), 4 Sm at 3.61 Å and 2 Pr at 3.61 Å [PmN₆ octahedron]", "Pm2": "6 N (2 at 2.52, 2 at 2.56 and 2 at 2.57 Å), 6 Pm (3 at 3.60, 2 at 3.61 and 1 at 3.63 Å), 4 Sm at 3.61 Å and 2 Pr at 3.61 Å [PmN₆ octahedron]", "Sm": "6 N at 2.54 Å, 6 Pm at 3.61 Å, 3 Sm at 3.61 Å and 3 Pr at 3.61 Å [SmN₆ octahedron]", "N1": "3 Pm (1 at 2.53 and 2 at 2.57 Å), 2 Sm at 2.54 Å and 1 Pr at 2.58 Å", "N2": "3 Pm (1 at 2.52 and 2 at 2.56 Å), 2 Sm at 2.54 Å and 1 Pr at 2.58 Å"}, "lowest_mixture_of_other_formulas": [{"formula": "PmN", "space_group": "Fm-3m", "share_of_atoms": 0.5, "formation_energy_eV_per_atom": -1.671, "structure_is_from": "the Materials Project"}, {"formula": "SmN", "space_group": "Fm-3m", "share_of_atoms": 0.333, "formation_energy_eV_per_atom": -1.745, "structure_is_from": "the Materials Project"}, {"formula": "PrN", "space_group": "Fm-3m", "share_of_atoms": 0.167, "formation_energy_eV_per_atom": -1.501, "structure_is_from": "the Materials Project"}], "energy_above_that_mixture_meV_per_atom": 5}, "structure": {"cell": {"a": 6.253, "b": 10.831, "c": 6.252, "beta": 109.46}, "sites": [["Pr", "2a", 0, 0, 0], ["Pm", "2d", 0, 0.5, 0.5], ["Pm", "4h", 0, 0.1675, 0.5], ["Sm", "4g", 0, 0.3335, 0], ["N", "4i", 0.2549, 0, 0.7501], ["N", "8j", 0.2475, 0.331, 0.7497]], "relaxed_in": "r²SCAN", "before_relaxation": {"source": "a calculated one from the Alexandria database", "space_group": "C2/m", "cell": {"a": 6.268, "b": 10.857, "c": 6.266, "beta": 109.46}, "sites": [["Pr", "2a", 0, 0, 0], ["Pm", "2d", 0, 0.5, 0.5], ["Pm", "4h", 0, 0.1674, 0.5], ["Sm", "4g", 0, 0.3334, 0], ["N", "4i", 0.2542, 0, 0.7499], ["N", "8j", 0.2477, 0.3313, 0.7493]]}}, "notes_on_the_results": {"notes": ["With a gap as narrow as this crystal's, r²SCAN can put the wrong valley lowest, as it does in Ge.", "Through its 6 N, Pr shares edges with 6 Pm and 6 Sm, and corners with 6 Pm. Through its 6 N, each Pm shares edges with 2 Pr, 6 Pm and 4 Sm, and corners with 2 Pr and 4 Sm. Through its 6 N, Sm shares edges with 3 Pr, 6 Pm and 3 Sm, and corners with 6 Pm.", "The formation energy is relative to double hcp Pr, double hcp Pm, rhombohedral Sm and N₂ molecules.", "No moments survive from a start with parallel spins.", "The band gap is indirect, from Γ to the zone-boundary point k = (0, 1, 0). The least direct gap lies at the zone-boundary point k = (0.5, 0.5, −0.5). Here k is in the reciprocal axes of the conventional cell.", "In r²SCAN, a gap as narrow as this crystal's is often half the real one, or less."]}, "run_times": {"relaxation_and_ground_state": ["The learned potential PET-OMat, first guess at the structure, which DFT may not use (12 atoms): 8 s on 4 vCPUs (AMD EPYC).", "Our DFT code, r²SCAN single point, 4 runs (12 atoms): from 9 s (4×4×4 k-mesh, light settings) to 38 s (192 k-points) on 4 vCPUs (Intel Xeon), summing to 1.7 min.", "Our DFT code, r²SCAN relaxation (12 atoms, 96 k-points, 6 steps): 12 s on 16 vCPUs (Intel Xeon).", "Our DFT code, r²SCAN single point with band energies (12 atoms, 5×5×5 k-mesh, bands at 189 k-points): 20 s on 16 vCPUs (Intel Xeon).", "Our DFT code, r²SCAN single point with band energies, 2 runs (12 atoms, 5×5×5 k-mesh): 27 s (bands at 21 k-points) and 34 s (bands at 15 k-points) on 4 vCPUs (AMD EPYC).", "Together these used 20 vCPU-minutes."]}}